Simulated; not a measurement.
{"formula": "ZnIn2Te3Se", "space_group": "P1", "property": "second-order optical susceptibility", "method": {"name": "r²SCAN perturbation theory to third order, for the electrons at low frequency with the ions held, on the structure from r²SCAN+rVV10", "program": "The DFT code, with our own scripts for the figures over directions", "known_error": "In our tests on CdTe, ZnGeP₂, GaAs and ZnO, whose gaps in r²SCAN are under 1.5 eV, the largest entries were 1.2, 1.2, 1.35 and 3.2 times those measured with infrared light (ZnO's by Zu et al., arXiv:2304.14532), and a smaller entry was far rougher."}, "notes": ["The response has local fields but no excitons, and keeps r²SCAN's own gap, which is about 1.3 eV on its k-mesh, though a mesh can miss the band edges.", "d is half of χ⁽²⁾, in Voigt's notation with x along a, y along b and z normal to both. Symmetry, and Kleinman's at low frequency, gives the entries that aren't listed, and all change sign in the inverted crystal.", "A powder's d is Kurtz and Perry's root mean square over orientations, which ignores phase matching. The largest d is a size, without its sign.", "The values leave out spin–orbit coupling.", "The remaining notes are on the crystal's structure and ground state.", "The gap in r²SCAN+rVV10 is typically 20 to 30% too narrow, by our tests.", "With spin–orbit coupling a gap in r²SCAN+rVV10 is usually too narrow, so it needn't be nearer the real one than the gap without."], "values": {"powder_d_pm_per_V": 70.4, "largest_d_with_pump_and_harmonic_polarised_alike_pm_per_V": 112, "light_polarised_for_that_d": "at θ = 53° from z and φ = −43° from x", "d_pm_per_V": {"d14": -81.5, "d31": 13.3, "d12": -10.7, "d32": 9.1, "d11": 7.19, "d23": -6.62, "d13": 4.69, "d16": -3.44, "d33": 3.12, "d22": 0.57}, "refractive_indices_for_light_polarised": {"at θ = 50° from z and φ = −134° from x": 2.817, "at θ = 43° from z and φ = 19° from x": 2.914, "at θ = 76° from z and φ = 124° from x": 2.936}, "miller_ratio_pm_per_V": 0.177}, "structure": {"cell": {"a": 6.047, "b": 6.06, "c": 7.409, "alpha": 65.96, "beta": 65.98, "gamma": 89.43}, "sites": [["Zn", "1a", 0, 0, 0], ["In", "1a", 0.2355, 0.7572, 0.4841], ["In", "1a", 0.4818, 0.5195, 0.9975], ["Te", "1a", 0.393, 0.3567, 0.7263], ["Te", "1a", 0.6425, 0.1416, 0.2621], ["Te", "1a", 0.8585, 0.9348, 0.7283], ["Se", "1a", 0.0877, 0.6283, 0.247]], "relaxed_in": "r²SCAN+rVV10", "starting_structure": "a calculated one from the Open Quantum Materials Database"}, "ground_state": {"method": "r²SCAN+rVV10", "program": "dft", "energy_above_hull_meV_per_atom": 9, "magnetic_order": "none"}, "notes_on_the_results": {"notes": ["Miller's ratio is the powder's d over the cube of the mean linear susceptibility. The run bounds its own numerical error at 0.06 pm/V in an entry of d."]}, "run_times": {"this_property": ["r²SCAN DFPT Raman tensors and χ⁽²⁾ with their ground state (7 atoms, 48 k-points, 567-point k-mesh for the density and further k-points of its own for the field's response): 16 min on 16 vCPUs (AMD EPYC)."]}}